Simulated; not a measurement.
{"formula": "MgGa2HfO6", "space_group": "R3", "property": "relaxed structure and formation energy", "method": {"name": "r²SCAN", "program": "dft", "known_error": "On oxides and halides in our tests, it missed measured formation enthalpies by 0.07 eV per atom and volumes by 1% on average. Its competing phases and elements may have used any of our builds. Put on one zero, their energies agreed within 0.13 meV per atom in nine of ten, but about one magnetic run in fifty ended in another state."}, "notes": ["A learned potential took the relaxation's first steps, and DFT finished it. No distortion of lower symmetry was looked for, except any that an order of spins or orbitals brings, so the crystal may be unstable against one.", "The values with spin–orbit coupling rest on a further run, with no atom moved. All the others leave it out.", "The hull is built from a list of measured and predicted phases of these elements, in the same method. Most of those were relaxed by a learned potential and then loosely by DFT, which in a few left the potential's cell as it was.", "In our tests the cohesive energies of 22 transition metals missed by 0.4 eV per atom on average, and a compound carries its elements' errors in proportion.", "A label such as Ga1 counts that element's sites, in the structure's order.", "Our list of phases has no other structure of this formula, so none was compared.", "The gap in r²SCAN is typically 20 to 30% too narrow, by our tests."], "structure": {"cell": {"a": 5.135, "c": 13.775}, "sites": [["Mg", "3a", 0, 0, 0], ["Ga", "3a", 0, 0, 0.2137], ["Ga", "3a", 0, 0, 0.7077], ["Hf", "3a", 0, 0, 0.4964], ["O", "9b", 0.0405, 0.3528, 0.7729], ["O", "9b", 0.0441, 0.6869, 0.2725]], "relaxed_in": "r²SCAN", "before_relaxation": {"source": "a calculated one from the Alexandria database", "space_group": "R3", "cell": {"a": 5.189, "c": 13.973}, "sites": [["Mg", "3a", 0, 0, 0], ["Ga", "3a", 0, 0, 0.2144], ["Ga", "3a", 0, 0, 0.7082], ["Hf", "3a", 0, 0, 0.4971], ["O", "9b", 0.0362, 0.3535, 0.7716], ["O", "9b", 0.0429, 0.6839, 0.271]]}}, "values": {"formation_energy_eV_per_atom": -2.713, "energy_above_hull_meV_per_atom": 103, "cohesive_energy_eV_per_atom": 5.79, "band_gap_eV": 4.4, "gap_is_direct": false, "least_direct_gap_eV": 4.45, "density_g_per_cm3": 6.94, "volume_Å3_per_atom": 10.48, "magnetic_order": "none", "formation_energy_with_spin_orbit_eV_per_atom": -2.712, "band_gap_with_spin_orbit_eV": 4.38, "least_direct_gap_with_spin_orbit_eV": 4.43, "dimensions_of_bonding": 3, "is_polar": true, "nearest_neighbours_Å": {"Ga–O": 1.91, "Hf–O": 2.03, "Mg–O": 2.06}, "neighbours": {"Mg": "6 O (3 at 2.06 and 3 at 2.14 Å) [MgO₆ octahedron, angles 78 to 105°]", "Ga1": "6 O (3 at 1.91 and 3 at 2.15 Å)", "Ga2": "6 O (3 at 1.94 and 3 at 2.08 Å) [GaO₆ octahedron, angles 80 to 100°]", "Hf": "6 O (3 at 2.03 and 3 at 2.15 Å) [HfO₆ octahedron, angles 76 to 106°]", "O1": "2 Ga at 1.94 and 2.15 Å, 1 Hf at 2.03 Å and 1 Mg at 2.14 Å", "O2": "2 Ga at 1.91 and 2.08 Å, 1 Mg at 2.06 Å and 1 Hf at 2.15 Å"}, "shortest_distances_of_other_pairs_Å": {"Ga–Hf": 2.91, "Mg–Ga": 2.94, "Ga–Ga": 3.7, "Mg–Hf": 3.72}, "lowest_mixture_of_other_formulas": [{"formula": "MgGa2O4", "space_group": "P4_122", "share_of_atoms": 0.7, "formation_energy_eV_per_atom": -2.393, "structure_is_from": "OQMD"}, {"formula": "HfO2", "space_group": "P2_1/c", "share_of_atoms": 0.3, "formation_energy_eV_per_atom": -3.802, "structure_is_from": "the Materials Project"}], "energy_above_that_mixture_meV_per_atom": 103}, "notes_on_the_results": {"notes": ["Through its 6 O, Mg shares a face with 1 Ga, edges with 3 Ga, and corners with 3 Ga and 6 Hf. Through its 6 O, Ga1 shares a face with 1 Mg, edges with 3 Hf, and corners with 3 Mg and 6 Ga (Ga–O–Ga 136 to 137°). Through its 6 O, Ga2 shares a face with 1 Hf, edges with 3 Mg, and corners with 6 Ga (Ga–O–Ga 136 to 137°) and 3 Hf. Through its 6 O, Hf shares a face with 1 Ga, edges with 3 Ga, and corners with 6 Mg and 3 Ga.", "The formation energy is relative to hcp Mg, α-Ga, hcp Hf and O₂ molecules.", "No moments survive from a start with parallel spins.", "The band gap is indirect, from a point near k = (0, 0, 0.63) to Γ. At their nearest, the two edges' k-points lie 0.29 Å⁻¹ apart. The least direct gap lies at Γ. Here k is in the reciprocal axes of the conventional cell."]}, "run_times": {"relaxation_and_ground_state": ["The learned potential PET-MAD, first guess at the structure, which DFT may not use (10 atoms): 11 s on 4 vCPUs (AMD EPYC).", "r²SCAN single point, 3 runs (10 atoms): from 7 s (4×4×4 k-mesh) to 13 s (432 k-points) on 4 vCPUs (AMD EPYC), summing to 30 s.", "r²SCAN relaxation (10 atoms, 98 k-points, 6 steps): 14 s on 4 vCPUs (AMD EPYC).", "r²SCAN single point with band energies, 2 runs (10 atoms, 98 k-points): 10 s (bands at 40 k-points) and 12 s (bands at 91 k-points) on 4 vCPUs (AMD EPYC).", "r²SCAN+SOC single point with band energies (10 atoms, 4×4×4 k-mesh, bands at 11 k-points): 16 s on 4 vCPUs (AMD EPYC).", "Together these used 6.2 vCPU-minutes."]}}